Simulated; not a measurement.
{"material": "Al0.75Sc0.25N with Si on 6.25% of the cation sites and compensating vacancies on 2.08% of the cation sites, as a (0001) film at -3% biaxial strain", "wanted": "its permittivity, stiffness and piezoelectric constants", "series": ["Al0.75Sc0.25N with 3 X on cation sites and 1 cation vacancy, in a cell of 48 formula units, as a film at -3% strain: the element X changes", "Al0.75Sc0.25N with 3 Si on cation sites and 1 cation vacancy, in a cell of 48 formula units, as a film: the strain changes"], "method": "Plane-wave PAW DFT in our DFT code, at 0 K, in a neutral periodic cell of 48 formula units, Al32Sc12Si3N48, with a smooth cutoff centred at 570 eV (510 in HSE06). Structures were searched with the learned potential PET-MAD, and relaxed on the forces of r²SCAN+rVV10. The cations are in one fixed quasi-random arrangement. Vacancies and guest anions are on the lowest sites that a search of the stress-free phase found. The film is a bulk cell with no surfaces, whose plane is held at this strain from the same composition's stress-free wurtzite phase (positive is tensile). Its height is free. Values in r²SCAN, PBEsol and LDA are each relaxed again in that functional, on its own lattice. Gaps are between the last filled and the first empty level on four k-points that include Γ, after a search for lower electronic states, and HSE06's are on the r²SCAN+rVV10 structures. Optical permittivities and Born charges are by perturbation theory, on k-points that our DFT code refines. The ions' harmonic response, the stiffness and the Berry phases are by finite differences on the k-point (¼, ¼, ¼).", "definitions": "Permittivities are relative and at fixed strain, stiffnesses are at fixed field, and piezoelectric constants are the proper ones. All are those of one domain, with no part from moving walls, hopping defects or a change of phase. Axis 3 is c, from a cation to the anion that it bonds along c, and the tensors are averaged about it. d33f = e33/C33 and e31f = e31 − e33·C13/C33 are a clamped film's, kt² = e33²/(e33² + ε₀·ε33·C33), and the sound speed is the longitudinal one at open circuit. Stiffnesses are the slopes of the stress in the strained state, and C13 is that of σ3. The effective polar frequency is that at which one vibration with all the Born charges' strength would give the ions' part of the permittivity. The shifts are means along axis 3, for a field or a strain along it, and linearity is tested only there. Coordinations are Hoppe's effective ones.", "known_errors": ["Mean errors of r²SCAN+rVV10 against measurements at room temperature, with marks that were set beforehand: undoped wurtzites' stiffness, 5% on 15 values (mark 10%); undoped wurtzites' piezoelectric constants, 17% on 6 values (mark 20%); undoped wurtzites' static permittivity, 8% on 5 values (mark 15%); AlScN's stiffness, 5% on 14 values (mark 10%) and 8% on 6 changes with doping (mark 50%); AlScN's piezoelectric constants e, 10% on 11 values (mark 20%) and 22% on 2 changes with doping (mark 50%); AlScN's piezoelectric constants d, 13% on 7 values (mark 30%); d33 in wurtzite alloys other than AlScN, 57% on 4 values (mark 30%), which misses; their gain in d33, 37% on 6 changes with doping (mark 50%); AlN alloys' coupling, 36% on 7 values (mark 30%) and 65% on 2 changes with doping (mark 50%), which misses; AlN alloys' sound speed, 6% on 5 values (mark 7%) and 20% on 3 changes with doping (mark 50%); AlN alloys' static permittivity, 19% on 8 values (mark 20%); wurtzites' optical permittivity, 12% on 11 values (mark 10%) and 37% on 5 changes with doping (mark 50%), which misses.", "For AlN and its alloys alone, the sizes were off by these amounts: static permittivity −35 to +15% (9 values); constants e −13 to +24% (14 values); constants d −22 to +28% (9 values); coupling −4 to +94% (7 values); stiffness −16 to +14% (19 values); optical permittivity −6 to −3% (3 values).", "Most alloys' measured values are films' or resonators', and laboratories differ by up to about half, so that error may not all be the method's. Strained films, GaN's piezoelectric constants and hosts other than AlN, GaN and ZnO weren't checked against measurements.", "Against denser k-meshes, in three alloys, the semilocal permittivities, stiffnesses and e33 moved by 0.2% at most, and the shears' e by under 2%.", "In 8 polar cells VASP, along our DFT code's patterns of shifts, differed on average by 12.6% in the ions' part of ε33, 1.2% in e33 and 0.3% in C33.", "In 12 nitride alloys, the standard deviation between two or three quasi-random arrangements was 0 to 8% in e33, 1 to 12% in d33f and 0 to 5% in ε33."], "phases": {"wurtzite": {"static_permittivity_33": {"r²SCAN+rVV10": 11.31, "r²SCAN": 11.3, "PBEsol": 12.0, "LDA": 11.79}, "static_permittivity_11": {"r²SCAN+rVV10": 9.07, "r²SCAN": 9.07, "PBEsol": 9.63, "LDA": 9.47}, "optical_permittivity_33": {"r²SCAN+rVV10": 5.02, "r²SCAN": 4.99, "PBEsol": 5.48, "LDA": 5.42}, "optical_permittivity_11": {"r²SCAN+rVV10": 4.78, "r²SCAN": 4.76, "PBEsol": 5.2, "LDA": 5.15}, "e33_C_per_m2": {"r²SCAN+rVV10": 1.43, "r²SCAN": 1.35, "PBEsol": 1.48, "LDA": 1.58}, "e31_C_per_m2": {"r²SCAN+rVV10": -0.74, "r²SCAN": -0.71, "PBEsol": -0.73, "LDA": -0.76}, "e15_C_per_m2": {"r²SCAN+rVV10": -0.54, "r²SCAN": -0.52, "PBEsol": -0.55, "LDA": -0.57}, "d33f_pm_per_V": {"r²SCAN+rVV10": 4.55, "r²SCAN": 4.28, "PBEsol": 5.09, "LDA": 5.26}, "e31f_C_per_m2": {"r²SCAN+rVV10": -1.3, "r²SCAN": -1.24, "PBEsol": -1.35, "LDA": -1.44}, "thickness_coupling_kt2_percent": {"r²SCAN+rVV10": 6.1, "r²SCAN": 5.5, "PBEsol": 6.6, "LDA": 7.4}, "C33_GPa": {"r²SCAN+rVV10": 315, "r²SCAN": 316, "PBEsol": 291, "LDA": 301}, "C11_GPa": {"r²SCAN+rVV10": 355, "r²SCAN": 355, "PBEsol": 331, "LDA": 345}, "C12_GPa": {"r²SCAN+rVV10": 174, "r²SCAN": 171, "PBEsol": 167, "LDA": 176}, "C13_GPa": {"r²SCAN+rVV10": 125, "r²SCAN": 122, "PBEsol": 122, "LDA": 129}, "C44_GPa": {"r²SCAN+rVV10": 79, "r²SCAN": 80, "PBEsol": 73, "LDA": 75}, "sound_speed_along_c_km_per_s": {"r²SCAN+rVV10": 9.84, "r²SCAN": 9.85, "PBEsol": 9.51, "LDA": 9.59}, "gap_eV": {"r²SCAN+rVV10": 3.05, "r²SCAN": 3.07, "PBEsol": 2.63, "LDA": 2.62, "HSE06": 3.86}, "lattice_constants_A": {"r²SCAN+rVV10": [3.116, 5.128], "r²SCAN": [3.119, 5.138], "PBEsol": [3.122, 5.132], "LDA": [3.098, 5.088]}, "what_explains_them_in_r²SCAN+rVV10": {"c_over_a": 1.646, "mean_u": 0.381, "least_and_most_buckling_of_a_column_A": [0.08, 0.78], "volume_per_cation_site_A3": 21.56, "density_g_per_cm3": 3.465, "by_element": {"Al": {"coordination": 3.9, "bond_A": 1.874, "bader_charge_e": 2.5, "born_charge_11_33_e": [2.61, 2.7], "shift_against_N_pm_per_MV_per_cm": 0.22, "shift_against_N_pm_per_percent_of_strain": 0.67}, "Sc": {"coordination": 4.0, "bond_A": 2.049, "bader_charge_e": 1.87, "born_charge_11_33_e": [3.05, 3.24], "shift_against_N_pm_per_MV_per_cm": 0.37, "shift_against_N_pm_per_percent_of_strain": 1.99}, "Si": {"coordination": 3.9, "bond_A": 1.755, "bader_charge_e": 3.15, "born_charge_11_33_e": [3.17, 3.37], "shift_against_N_pm_per_MV_per_cm": 0.19, "shift_against_N_pm_per_percent_of_strain": 0.25}, "N": {"coordination": 3.6, "bond_A": 1.888, "bader_charge_e": -2.33, "born_charge_11_33_e": [-2.7, -2.82]}}, "mean_stress_in_the_plane_GPa": -11.8, "vacancies'_and_guest_anions'_sites": [{"what": "cation vacancy", "bonded_sites": ["N", "N", "N", "N"], "nearest_dopant_A": 3.1}], "effective_polar_frequency_11_33_per_cm": [640, 552], "ions'_part_of_the_permittivity_33": {"linear": 6.3, "between fields of ±1 MV/cm": 6.29}, "with_the_ions_clamped": {"e33_C_per_m2": -0.67, "C33_GPa": 448}, "ions'_part_of_e33_C_per_m2": {"linear": 2.1, "between strains of ±0.5%": 2.1}}}}, "changes": {"from": "Al0.75Sc0.25N with Si on 6.25% of the cation sites and compensating vacancies on 2.08% of the cation sites, as a (0001) film at 0% biaxial strain", "the wurtzite phase's static permittivity along c": {"r²SCAN+rVV10": -0.97, "r²SCAN": -0.95, "PBEsol": -1.14, "LDA": -1.14, "methods_agree_on_the_sign": "yes"}, "the wurtzite phase's e33, in C/m²": {"r²SCAN+rVV10": -0.8, "r²SCAN": -0.79, "PBEsol": -0.88, "LDA": -0.9, "methods_agree_on_the_sign": "yes"}, "the wurtzite phase's d33 with its plane clamped, in pm/V": {"r²SCAN+rVV10": -4.7, "r²SCAN": -4.52, "PBEsol": -5.81, "LDA": -5.88, "methods_agree_on_the_sign": "yes"}, "the wurtzite phase's thickness coupling kt², in %": {"r²SCAN+rVV10": -9.9, "r²SCAN": -9.3, "PBEsol": -11.5, "LDA": -12.0, "methods_agree_on_the_sign": "yes"}, "the wurtzite phase's C33, in GPa": {"r²SCAN+rVV10": 74, "r²SCAN": 72, "PBEsol": 75, "LDA": 79, "methods_agree_on_the_sign": "yes"}}, "r²SCAN+rVV10_structure_of_the_wurtzite_phase": {"cell_A": [[9.348, 0.0, 0.0], [0.0, 10.794, 0.0], [0.0, 0.0, 10.256]], "fractional_positions": {"Al": "0.9999 0.0051 0.9999; 0.1617 0.2543 0.0044; 0.9985 0.1634 0.2507; 0.1634 0.4148 0.2450; 0.9936 0.0016 0.5040; 0.1553 0.2525 0.4989; 0.9953 0.1702 0.7525; 0.1582 0.4141 0.7533; 0.9980 0.5018 0.9987; 0.1556 0.9173 0.2607; 0.9960 0.4958 0.4991; 0.1588 0.7509 0.5008; 0.9918 0.6645 0.7479; 0.1588 0.9170 0.7467; 0.3310 0.1725 0.2603; 0.5074 0.2457 0.4978; 0.3341 0.5018 0.0050; 0.5030 0.7502 0.9939; 0.5074 0.9186 0.2589; 0.5105 0.7492 0.5052; 0.5072 0.9140 0.7454; 0.8337 0.2502 0.9971; 0.6693 0.1576 0.2583; 0.6757 0.9974 0.5035; 0.8327 0.2505 0.5038; 0.6708 0.1641 0.7503; 0.8377 0.7481 0.9999; 0.8411 0.9150 0.2560; 0.6794 0.5018 0.5114; 0.8340 0.7501 0.5007; 0.6793 0.6713 0.7504; 0.8394 0.9157 0.7499", "Sc": "0.1566 0.7523 0.9998; 0.3357 0.0039 0.0140; 0.5047 0.2683 0.0190; 0.3335 0.9957 0.4857; 0.3256 0.1601 0.7468; 0.5038 0.4129 0.7214; 0.3351 0.6671 0.2461; 0.3337 0.4924 0.4822; 0.3313 0.6696 0.7426; 0.6727 0.0011 0.0022; 0.8219 0.4106 0.2479; 0.6647 0.6606 0.2436", "Si": "0.9992 0.6658 0.2520; 0.8381 0.4189 0.7498; 0.6648 0.5070 0.9863", "N": "0.0004 0.0005 0.1872; 0.1602 0.2481 0.1899; 0.9939 0.1641 0.4385; 0.1442 0.4100 0.4273; 0.9968 0.0074 0.6892; 0.1468 0.2562 0.6830; 0.9983 0.1710 0.9379; 0.1615 0.4187 0.9402; 0.0028 0.5150 0.1856; 0.1446 0.7527 0.2041; 0.9962 0.6610 0.4291; 0.1443 0.9112 0.4411; 0.9914 0.4959 0.6912; 0.1442 0.7539 0.6854; 0.9857 0.6574 0.9292; 0.1591 0.9278 0.9307; 0.3282 0.9959 0.2247; 0.5034 0.2211 0.2042; 0.3282 0.1836 0.4456; 0.5210 0.4125 0.4971; 0.3328 0.9782 0.6886; 0.5089 0.2289 0.6828; 0.3264 0.1796 0.9467; 0.5084 0.4435 0.9297; 0.3212 0.4943 0.1854; 0.5045 0.7664 0.1744; 0.3348 0.6827 0.4535; 0.5216 0.9087 0.4406; 0.3110 0.4939 0.6846; 0.5209 0.7501 0.6874; 0.3383 0.6662 0.9478; 0.5024 0.9091 0.9277; 0.6758 0.9924 0.2040; 0.8330 0.2348 0.1802; 0.6747 0.1618 0.4445; 0.8328 0.4144 0.4496; 0.6758 0.9989 0.6914; 0.8323 0.2628 0.6946; 0.6748 0.1761 0.9301; 0.8278 0.4211 0.9277; 0.6736 0.4997 0.1495; 0.8537 0.7498 0.1887; 0.6722 0.6620 0.4476; 0.8371 0.9130 0.4414; 0.6993 0.5080 0.6969; 0.8376 0.7533 0.6853; 0.6730 0.6652 0.9379; 0.8486 0.9084 0.9351"}}, "run_times": ["one phase's search with PET-MAD, and its r²SCAN+rVV10 relaxations in our DFT code, 2 runs (95 atoms): 399 to 971 s each on 4 vCPUs (AMD EPYC).", "one phase's r²SCAN+rVV10 relaxations in our DFT code as a clamped film, with starts and steps from PET-MAD (95 atoms): 142 s on 8 vCPUs (AMD EPYC).", "r²SCAN+rVV10 relaxations and responses to fields and strains, for 1 phase, in our DFT code (95 atoms): 585 s on 16 vCPUs (AMD EPYC).", "the phases relaxed again in r²SCAN, in our DFT code, with steps from PET-MAD (95 atoms): 53 s on 8 vCPUs (AMD EPYC).", "r²SCAN relaxations and responses to fields and strains, for 1 phase, in our DFT code (95 atoms): 496 s on 16 vCPUs (AMD EPYC).", "the phases relaxed again in PBEsol, in our DFT code, with steps from PET-MAD (95 atoms): 74 s on 8 vCPUs (Intel Xeon).", "PBEsol relaxations and responses to fields and strains, for 1 phase, in our DFT code (95 atoms): 733 s on 16 vCPUs (Intel Xeon).", "the phases relaxed again in LDA, in our DFT code, with steps from PET-MAD (95 atoms): 229 s on 8 vCPUs (Intel Xeon).", "LDA relaxations and responses to fields and strains, for 1 phase, in our DFT code (95 atoms): 322 s on 16 vCPUs (AMD EPYC).", "HSE06 single points in our DFT code, with a search for lower electronic states (95 atoms): 372 s on 16 vCPUs (Intel Xeon)."]}